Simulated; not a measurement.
{"formula": "BaSnAs", "space_group": "P4/nmm", "property": "Bader charges", "method": {"name": "r²SCAN+rVV10, with Bader's analysis of the density", "program": "our DFT code", "known_error": "In our tests on over 100 crystals, our DFT code's and VASP's mean charges of an element differed by 0.01 e in the median, and by about 0.3 e at most, in perchlorates, where our DFT code's match a calculation with all the electrons."}, "notes": ["A Bader charge is not an oxidation state: in a salt it's usually smaller, and in an alloy it also counts how the atoms share the space.", "Our own script averages the atoms' charges, and gives any maximum of the density on a bond between two like atoms of a non-metal or metalloid to those atoms.", "Electrons between the atoms, as in an electride, count as an atom's unless the density has a maximum there.", "The values leave out spin–orbit coupling."], "structure": {"origin_choice": 2, "cell": {"a": 4.664, "c": 9.302}, "sites": [["Ba", "2c", 0.25, 0.25, 0.1786], ["Sn", "2c", 0.25, 0.25, 0.5537], ["As", "2c", 0.25, 0.25, 0.8265]], "relaxed_in": "r²SCAN+rVV10", "starting_structure": "a calculated one, made by putting other elements into a structure from the Materials Project or the Crystallography Open Database and relaxing it with the learned potential PET-OMat"}, "values": {"mean_charges_e": {"Ba": 1.33, "Sn": 0.01, "As": -1.34}, "mean_basin_volumes_Å3": {"Ba": 28.1, "Sn": 34.5, "As": 38.6}}, "ground_state": {"method": "r²SCAN+rVV10", "program": "our DFT code", "energy_above_hull_meV_per_atom": 47, "magnetic_order": "none"}, "run_times": {"this_property": ["Our DFT code, r²SCAN+rVV10 single point with Bader charges (6 atoms, 432 k-points): 18 s on 4 vCPUs (AMD EPYC)."]}}